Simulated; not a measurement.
{"formula": "TiIrP", "space_group": "Pnma", "property": "Bader charges", "method": {"name": "r²SCAN, with Bader's analysis of the density", "program": "our DFT code", "known_error": "In our tests on over 100 crystals, our DFT code's and VASP's mean charges of an element differed by 0.01 e in the median, and by about 0.3 e at most, in perchlorates, where our DFT code's match a calculation with all the electrons."}, "notes": ["A Bader charge is not an oxidation state: in a salt it's usually smaller, and in an alloy it also counts how the atoms share the space.", "Our own script averages the atoms' charges, and gives any maximum of the density on a bond between two like atoms of a non-metal or metalloid to those atoms.", "Electrons between the atoms, as in an electride, count as an atom's unless the density has a maximum there.", "The values leave out spin–orbit coupling."], "values": {"mean_charges_e": {"Ti": 1.49, "Ir": -0.82, "P": -0.67}, "mean_basin_volumes_Å3": {"Ti": 9.5, "Ir": 17.7, "P": 14.4}}, "structure": {"cell": {"a": 6.268, "b": 3.716, "c": 7.133}, "sites": [["Ti", "4c", 0.0265, 0.25, 0.1728], ["Ir", "4c", 0.1458, 0.25, 0.566], ["P", "4c", 0.2565, 0.25, 0.8769]], "relaxed_in": "r²SCAN", "starting_structure": "a calculated one, made by putting other elements into a structure from the Materials Project or the Crystallography Open Database and relaxing it with the learned potential PET-OMat"}, "ground_state": {"method": "r²SCAN", "program": "our DFT code", "energy_above_hull_meV_per_atom": 0, "magnetic_order": "none"}, "run_times": {"this_property": ["Our DFT code, r²SCAN single point with Bader charges (12 atoms, 540 k-points): 40 s on 4 vCPUs (AMD EPYC)."]}}